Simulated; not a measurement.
{"formula": "Tl2ZnGeTe4", "space_group": "I-42m", "property": "band gap under pressure", "method": {"name": "r²SCAN+rVV10, from cells of slightly less and more volume with the shape and atoms relaxed, at 0 K", "program": "dft", "known_error": "In our tests of r²SCAN on nine mostly stiff crystals without moments, the gap's dE/d ln V was on average 1.0 eV from the measured one and its dE/dP 7 meV per GPa, though a soft crystal's error per GPa can be many times that."}, "notes": ["The remaining notes are on the crystal's structure and ground state.", "The ground state's two gaps alone don't show whether spin–orbit coupling has inverted the bands."], "caution": "Some of these results are doubtful; see the notes after them.", "values": {"gap_slope_with_pressure_meV_per_GPa": -186, "gap_slope_with_log_volume_eV": 5.31, "least_direct_gap_slope_with_log_volume_eV": 4.47, "hydrostatic_bulk_modulus_GPa": 28.5}, "structure": {"cell": {"a": 8.446, "c": 6.826}, "sites": [["Tl", "4c", 0, 0.5, 0], ["Zn", "2a", 0, 0, 0], ["Ge", "2b", 0, 0, 0.5], ["Te", "8i", 0.1693, 0.1693, 0.2574]], "relaxed_in": "r²SCAN+rVV10", "starting_structure": "a calculated one, made by putting other elements into a structure from the Materials Project or the Crystallography Open Database and relaxing it with the learned potential PET-OMat"}, "ground_state": {"method": "r²SCAN+rVV10", "program": "dft", "energy_above_hull_meV_per_atom": 0, "band_gap_eV": 0.47, "band_gap_with_spin_orbit_eV": 0.38, "magnetic_order": "none"}, "notes_on_the_results": {"notes": ["With 2% less and more volume (steps of 0.02 in ln V), and the shape and atoms relaxed, the pressure changes by +0.60 and −0.54 GPa, which is a bulk modulus of 28.5 GPa. Each 1% of volume changes a by 0.39% and c by 0.21%.", "The r²SCAN+rVV10 gap changes by −108 meV when squeezed and by +104 meV when stretched, so dE/d ln V is 5.31 eV and dE/dP is −186.0 meV per GPa.", "The least direct gap changes by −91 meV when squeezed and by +88 meV when stretched, so its dE/d ln V is 4.47 eV and its dE/dP is −156.7 meV per GPa.", "Spin–orbit coupling may invert the bands, and these values, which leave it out, could then be far off.", "The remaining notes are on the crystal's structure and ground state.", "In r²SCAN+rVV10, a gap as narrow as this crystal's is often half the real one, or less."]}, "run_times": {"this_property": ["r²SCAN+rVV10 relaxation in a fixed cell, 5 runs (8 atoms, 192 k-points): from 10 s (1 step) to 13 s (3 steps) on 16 vCPUs (Intel Xeon), summing to 56 s.", "r²SCAN+rVV10 single point with band energies, 3 runs (8 atoms, 96 k-points, bands at 28 k-points): 25 to 27 s each on 4 vCPUs (Intel Xeon), summing to 78 s.", "Together these used 20 vCPU-minutes."]}}